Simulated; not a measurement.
{"formula": "Y2MgP", "space_group": "R-3m", "property": "orbital make-up of the electronic states", "method": {"name": "r²SCAN+rVV10, with Löwdin's projections of the states", "program": "our DFT code", "known_error": "In our tests on 61 crystals, our DFT code and VASP agreed within 0.05 eV on a centre and 1 point on a share nine times in ten, but another choice of orbitals often changes a share by 10 to 60% of itself, and typically moves a centre by 0.1 eV, or by 0.3 for an early metal's d and 0.7 for a metal's p."}, "notes": ["Our DFT code projects the states on free atoms' orbitals, made orthogonal by Löwdin's method, and our own script averages over energy, so counts and shares are approximate.", "A shell's centre is the mean energy of the middle 80% of its filled states, over all its element's atoms, and its marks are the means around their 10% and 90% points. Its count includes its share of the bonds, so a formally empty shell has one too.", "Energies are from the Fermi level, and states are counted down to −17 eV. A shell may have gaps between its marks, so its centre is a mean and needn't be a level. Weight in a distant band can pull a mark far out, and the centre too.", "Densities of states are of both spins, and are converged to about 5%, except beside narrow peaks and in dips. Those at the Fermi level are averaged over about 0.1 eV, so beside a steep edge they take in its tail.", "The rest of the states lies in shells that aren't named, such as most elements' outer s, or in no orbital, as between the atoms. Most metals' empty p shells aren't projected on, so their neighbours' counts and shares take in part of that weight.", "The d shell of Y is wide enough to take in part of the neighbours' states, so its weight in the filled states and at the Fermi level can be too high."], "values": {"filled_shells": {"Y 4d": {"electrons_per_atom": 2.2, "centre_eV": -1.8, "lower_mark_eV": null, "upper_mark_eV": -0.2}, "P 3p": {"electrons_per_atom": 3.9, "centre_eV": -2.93, "lower_mark_eV": -4.1, "upper_mark_eV": -1.9}}, "states_at_the_fermi_level_per_eV_per_atom": 0.59, "mean_states_per_eV_per_atom_in_ranges_from_the_fermi_level": {"−1.5 to 0 eV": 0.52, "−0.3 to 0 eV": 0.7, "0 to 0.3 eV": 0.48, "0 to 1.5 eV": 0.5}, "shares_at_the_fermi_level_percent": {"Y 4d": 79, "P 3p": 2, "the rest": 19}, "states_at_the_fermi_level_per_eV_per_atom_of_its_element": {"Y 4d": 0.93, "P 3p": 0.044}}, "structure": {"cell": {"a": 3.857, "c": 25.298}, "sites": [["Y", "6c", 0, 0, 0.2301], ["Mg", "3a", 0, 0, 0], ["P", "3b", 0, 0, 0.5]], "relaxed_in": "r²SCAN+rVV10", "starting_structure": "a calculated one from the Alexandria database"}, "ground_state": {"method": "r²SCAN+rVV10", "program": "our DFT code", "energy_above_hull_meV_per_atom": 126, "magnetic_order": "none"}, "notes_on_the_results": {"notes": ["Part of Y 4d lies far down, among the s bands, which pull its lower mark down to −6.0 eV, so that isn't given as a value.", "Within 1.5 eV of the Fermi level the density of states, per eV and atom and averaged over about 0.1 eV, is highest (1.26) at −0.40 eV. It stays above half of that from −0.68 to −0.03 eV. Within 1.5 eV of the Fermi level it is lowest (0.11) at −1.20 eV."]}, "run_times": {"this_property": ["Our DFT code, r²SCAN+rVV10 single point with density of states (4 atoms, 11×11×11 k-mesh, 20×20×20 k-mesh for the density of states): 17 s on 16 vCPUs (AMD EPYC)."]}}